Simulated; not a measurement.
{"material": "amorphous Hf₇₀Al₃₀ oxide", "nominal_atomic_percent": {"Al": 10.53, "Hf": 24.56, "O": 64.91}, "how_its_cells_were_made": "The learned potential PET-MAD-S 1.6 cooled 6 melts of about 98 atoms (starting temperature 4000 to 4400 K) at 87 to 98 K/ps, with its pressure corrected to DFT's, to 45% of their starting temperature, and then to 300 K in a few ps. VASP, in r²SCAN+rVV10 without spin, then relaxed each glass's atoms and volume at 0 K. Springs kept the hot anions from pairing. So fast a quench leaves more disorder than a real glass has, and the composition may really crystallise or unmix.", "cell": "Number 1 of 6. One cell's values scatter about the glass's.", "atoms_in_the_cell": {"Al": 10, "Hf": 24, "O": 63}, "structure": {"method": "A learned potential's quench, last relaxed in r²SCAN+rVV10 by our DFT code.", "cubic_cell_side_angstrom": 10.377, "positions_angstrom": {"Al": [[4.3, 10.01, 3.21], [4.75, 2.22, 1.8], [0.16, 4.41, 1.92], [2.31, 5.93, 0.89], [3.19, 4.24, 3.11], [9.47, 3.14, 7.53], [3.07, 7.21, 3.66], [4.55, 7.9, 0.91], [0.43, 3.33, 4.83], [3.21, 1.98, 4.49]], "Hf": [[5.44, 4.99, 0.36], [9.77, 0.89, 9.94], [8.95, 5.59, 9.92], [4.18, 0.38, 9.54], [8.83, 0.47, 4.34], [8.98, 5.66, 5.19], [6.81, 2.77, 5.54], [1.73, 1.25, 7.35], [6.48, 9.05, 5.44], [9.27, 8.46, 7.81], [7.43, 7.43, 2.61], [7.22, 10.21, 1.17], [6.98, 0.58, 8.1], [4.32, 3.52, 7.42], [7.74, 3.77, 2.46], [2.5, 3.13, 10.14], [0.73, 8.56, 5.05], [6.38, 6.82, 8.17], [5.58, 5.8, 5.32], [3.54, 8.95, 6.74], [1.19, 5.76, 7.65], [0.11, 8.03, 1.93], [1.68, 8.61, 9.44], [1.03, 0.97, 2.36]], "O": [[4.34, 4.02, 9.41], [9.06, 3.9, 0.92], [5.27, 5.36, 7.31], [4.39, 2.72, 3.46], [9.1, 7.14, 3.78], [0.04, 9.68, 3.37], [1.76, 5.11, 2.33], [0.19, 9.87, 8.5], [0.27, 2.35, 6.43], [3.62, 9.04, 10.34], [8.63, 8.59, 1.44], [3.31, 2.0, 8.59], [3.92, 5.68, 3.99], [7.15, 4.79, 4.26], [8.16, 7.25, 9.04], [2.49, 4.36, 7.37], [0.89, 2.08, 9.13], [5.2, 7.71, 6.51], [0.77, 10.0, 0.75], [1.74, 5.02, 9.9], [7.31, 0.72, 5.86], [7.03, 5.67, 1.71], [3.27, 1.87, 6.2], [2.51, 7.49, 7.93], [2.75, 7.81, 5.29], [2.65, 10.04, 8.32], [9.7, 4.23, 3.54], [7.47, 9.57, 3.58], [3.85, 8.43, 2.64], [8.9, 1.01, 1.43], [1.32, 7.45, 3.42], [10.31, 7.23, 6.44], [5.12, 3.79, 5.51], [5.44, 0.56, 2.21], [8.66, 1.87, 8.45], [5.09, 10.11, 7.75], [7.52, 6.47, 6.31], [6.15, 7.45, 4.16], [7.65, 2.16, 3.75], [8.22, 9.99, 9.58], [1.02, 2.74, 1.4], [4.74, 9.89, 4.95], [5.29, 7.0, 9.79], [7.32, 8.96, 7.36], [8.4, 3.71, 6.24], [3.43, 1.47, 0.74], [0.38, 4.9, 5.81], [6.09, 0.77, 10.0], [9.94, 6.14, 1.3], [6.15, 8.48, 1.36], [0.02, 1.74, 3.92], [2.07, 3.29, 4.18], [9.89, 4.64, 8.39], [0.19, 7.21, 9.03], [1.77, 10.0, 6.02], [9.41, 9.55, 5.83], [3.75, 3.84, 1.41], [1.71, 7.56, 0.79], [7.05, 5.06, 9.4], [2.76, 0.6, 3.4], [6.21, 3.17, 1.33], [3.99, 6.27, 1.27], [6.07, 2.33, 7.44]]}}, "density": {"method": "The volume that VASP's r²SCAN+rVV10 gave after the learned potential's quench.", "known_error": "It was 4% from the measured density (root mean square) in 45 oxide glasses and dense films.", "g_per_cm3": 8.27}, "thermal_conductivity": {"method": "Calculated by the harmonic theory of Allen and Feldman, in r²SCAN+rVV10 without spin, by our plane-wave PAW DFT code. That relaxed the cell's atoms again at its volume, to 0.003 eV/Å, and found its force constants by perturbation theory, at 500 eV and Γ. They were interpolated to 4×4×4 wavevectors, with the long-ranged forces of the Born charges. A mode's diffusivity sums its couplings to the others by the heat flux, and we gave that sum's delta function a Gaussian's standard deviation of 1.3 meV, which is four spacings of the lower half of the modes. The modes have Bose–Einstein statistics, and the structure is frozen at every temperature. Anharmonicity, the long free paths of sound waves, any electrons' heat and a film's interfaces are left out.", "known_error": "It usually reads low, and it failed its check on films. For about 55 bulk oxide glasses at room temperature, it gave a median 0.8 of the measured value, and 0.65 to 1.1 for eight in ten. About a quarter of those were measured as diffusivities, which we multiplied by our own heat capacities. For 19 oxide and nitride films the median was 0.8 too, but that range was 0.5 to 1.6, and it predicted the changes between one laboratory's films no better than assuming none. In–Zn and In–Ga–Zn oxides read 0.45 to 0.75, and no oxide of Hf or Zr could be checked. Other temperatures are nearly unchecked, and the cold values can be much lower still, as Si₃N₄'s was at 100 K.", "at_300_k_w_per_m_k": 0.884, "along_x_y_and_z_at_300_k_w_per_m_k": [0.876, 0.914, 0.862], "by_temperature_w_per_m_k": {"100 K": 0.381, "150 K": 0.556, "200 K": 0.699, "250 K": 0.806, "300 K": 0.884, "400 K": 0.983, "500 K": 1.04, "600 K": 1.07}}, "dielectric_response": {"method": "Perturbation theory in r²SCAN+rVV10 by our DFT code, on a shifted 2×2×2 mesh, with the ions' part from the harmonic modes at Γ. One soft mode can dominate that part in a cell.", "known_error": "These weren't themselves checked against measurements. In 356 oxide cells both constants were a median 2% above those of a method in VASP, whose static constant erred by about 25% against measured oxides. That one was 1.6 to 1.8 times too high for five of nine films with much La or Zr, and only 0.4 to 0.6 of the four highest measured constants, those of Nb₂O₅, SrTa₂O₆, LaLuO₃ and a bismuth borate.", "electronic_dielectric_constant": 4.06, "static_dielectric_constant": 17.8, "mean_born_charges_e": {"Al": 3.08, "Hf": 4.86, "O": -2.34}}, "run_times": ["r²SCAN+rVV10 relaxation, perturbation theory with a field and Allen–Feldman sums in our DFT code (97 atoms): 623 s on 16 vCPUs (AMD EPYC)."]}